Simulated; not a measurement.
{"formula": "Ga2VO4", "space_group": "Imma", "property": "magnetic ground state among collinear orders", "method": {"name": "r²SCAN+U (U = 1 eV on V)", "program": "dft", "known_error": "On oxides and halides with a U in our tests, it told rightly whether a magnet has a net moment or is an antiferromagnet in 158 of 184, missed measured ordered moments by 0.3 μB on average, and gave an order to 10 of 11 that really have none. Its competing phases and elements may have used one too. Put on one zero, their energies agreed within 0.13 meV per atom in nine of ten, but about one magnetic run in fifty ended in another state."}, "notes": ["The moments are spins alone, and a site's is that within a sphere whose radius is about 0.4 of its atom's shortest bond."], "caution": "Some of these results are doubtful; see the notes after them.", "values": {"magnetic_order": "antiferromagnetic", "kind_of_order_is_decided_in_this_method": true, "net_moment_μB_per_formula_unit": 0.0, "site_moments_μB": {"V": [2.15, -2.15]}, "list_of_orders": [{"order": "the ground state's order (spins opposed in all of the V–V pairs at 2.93 Å, half at 5.16 Å and all at 5.99 Å)", "energy_meV_per_magnetic_atom": -95}, {"order": "spins opposed in all of the V–V pairs at 2.93 Å, none at 5.16 Å and none at 5.99 Å", "energy_meV_per_magnetic_atom": -95}, {"order": "spins opposed in all of the V–V pairs at 2.93 Å, all at 5.16 Å and none at 5.99 Å", "energy_meV_per_magnetic_atom": -90}, {"order": "spins opposed in half of the V–V pairs at 2.93 Å, half at 5.16 Å and all at 5.99 Å", "energy_meV_per_magnetic_atom": -35}, {"order": "parallel spins", "energy_meV_per_magnetic_atom": 0}]}, "structure": {"cell": {"a": 5.754, "b": 6.038, "c": 8.413}, "sites": [["Ga", "4a", 0, 0, 0], ["Ga", "4e", 0, 0.25, 0.6357], ["V", "4c", 0.25, 0.25, 0.25], ["O", "8h", 0, -0.002, 0.2333], ["O", "8i", 0.2359, 0.25, 0.9992]], "relaxed_in": "r²SCAN+U (U = 1 eV on V)", "starting_structure": "a calculated one from the Alexandria database"}, "ground_state": {"method": "r²SCAN+U", "program": "dft", "energy_above_hull_meV_per_atom": 49}, "notes_on_the_results": {"notes": ["By their coarse meshes of k-points, the list's energies can be several meV off.", "Spins are opposed in all of the V–V pairs at 2.88 Å.", "This is the lowest state found from nine collinear starts. The list's distances and energies, per V, are from rougher runs with fewer k-points, on the structure relaxed from parallel spins. With the two compared states relaxed and with the full k-points, this state lies 119 meV per V below parallel spins. The list leaves out further states, from −34 up.", "The electrons with a U may settle in several states, and this is the lowest that a search found in this cell.", "The crystal comes out as a metal with its U, which suits insulators: a U favours moments, and an order of charges or orbitals that would open a gap can be missed."]}}